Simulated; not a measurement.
{"material": "amorphous SiO₂/largely crystalline HfO₂ with an oxide layer of 50% B and 50% Mo", "family": "dipole layers between amorphous silica and largely crystalline hafnia", "design": {"dopant": "Mo", "codopant": "B", "share": 50}, "added_cations_1e14_per_cm2": {"B": 3.63, "Mo": 3.63}, "method": "Learned potentials made this structure. NEP89 quenched the two films, and PET-MAD relaxed them, and then, with every mass set to 25 u, melted the middle of the stack at 5000 K, held it at 3200 K for 4.5 ps, cooled it to 1400 K in 9 ps and then to 100 K, and relaxed it. r²SCAN at 500 eV (PAW, Γ point, dipole correction) then relaxed it for up to 12 steps, towards 0.12 eV/Å. Atoms tagged 0 stayed where the potentials put them, and those tagged 2 moved as one body. The undoped stacks' and crystalline oxides' values were calculated beforehand in the DFT code, with the same PAW files. A threshold shift is the vacuum step of a blank, which is the same stack with a layer of HfO₂, less this stack's.", "check_against_measurements": "This method missed its check: for six elements, differences between mean shifts were 0.32 V off, where 0.25 was allowed and predicting no change gives 0.44. That supports a large change's direction, and not its size. The other quantities are unchecked. No measured shift was compared for B. No measured shift was compared for Mo.", "limits": "There is no silicon channel, gate metal or fixed charge, and the layer was put at the interface by hand. The potentials have no explicit long-range electrostatics. PET-MAD's energies favour large dipoles more than r²SCAN's do, so it probably exaggerates differences between layers. The slab's free faces can set its gap. The melt's height is fixed by an assumed volume for each oxide, which the added thickness mostly repeats.", "note": "This is one small glass. Its step scatters from glass to glass by 0.6 to 1.2 V, depending on the layer, so only the mean of many is a prediction. A state's shares are as the DFT code divides it among the atoms, and another division would give other shares.", "zero_of_the_shifts": "The blank only adds HfO₂ to HfO₂, which should shift nothing, yet its vacuum step lies 0.26 ± 0.05 V from that of the stack with no layer, for an unknown cause. So the zero of these shifts is unsure by about that much, and those from the blank were mostly more negative than the measured ones. This layer's mean shift is negative from the blank and positive from the stack with no layer, so the calculation doesn't show which way it moves a threshold.", "threshold_shift_of_all_cells_V": {"mean": -0.224, "standard_error": 0.072, "cells": 122, "mean_from_the_stack_with_no_layer": 0.048}, "r2SCAN": {"vacuum_step_hafnia_less_silica_eV": -1.027, "slab_gap_eV": 2.111, "highest_filled_state_shares": {"Si": 0.0, "O": 0.95, "Hf": 0.05, "Mo": 0.0, "B": 0.0}, "lowest_empty_state_shares": {"Si": 0.0, "O": 0.35, "Hf": 0.05, "Mo": 0.6, "B": 0.0}, "threshold_shift_V": -0.826, "largest_force_left_eV_per_angstrom": 0.27, "dopants": {"B": {"effective_coordination_number": 2.99, "oxygen_bond_angstrom": 1.364, "share_of_its_oxygens_on_Si": 0.33, "share_of_its_oxygens_on_Hf": 0.5}, "Mo": {"effective_coordination_number": 4.17, "oxygen_bond_angstrom": 1.8, "share_of_its_oxygens_on_Si": 0.22, "share_of_its_oxygens_on_Hf": 0.44}}, "Si_O_Si_bridges": 43, "oxygens_on_one_Si": 10, "O_O_bonds": 0}, "structure_from_the_learned_potentials": {"cell_angstrom": [10.5, 10.5, 30.0], "elements": "Si Si Si O O O O O Si O O O O O O O O O Si O Si O O O Si O O O O O Si O Si O O Si Si O Si Si Si O O O Si O O O Si O O Si O Si Si O O O O O O O O Si O O O Si Si O Si Si Hf O O Hf Hf O Hf O O O O O O Hf O Hf O Hf Hf O O Hf Hf O O O O Hf O O Hf O O O O Hf Hf Hf O Hf O O O O O Hf O O O O O Hf O Hf Hf O Hf O O O Hf O Hf O O O O O Hf O O O O O O O O O Mo B O B B O O Mo O O B O O O O Mo Mo O O O", "tags": "10100011001001011011010010101011010110001111011001101101000110010101100012212221222112122222121212221112112111221111212111212122111122222121112111111111111111111111111111", "positions_angstrom": [[6.053, 9.464, 10.855], [5.356, 6.507, 6.076], [5.562, 1.547, 9.354], [4.18, 5.397, 5.915], [1.628, 4.806, 5.843], [1.114, 8.47, 8.01], [4.895, 9.638, 11.999], [4.935, 2.164, 10.689], [8.049, 5.33, 6.288], [6.78, 2.412, 8.74], [1.816, 5.813, 18.551], [6.089, 2.103, 6.224], [2.906, 4.525, 8.139], [9.183, 1.795, 18.043], [0.042, 10.028, 6.211], [8.866, 3.635, 12.044], [6.929, 4.36, 10.473], [6.75, 5.894, 5.482], [3.175, 5.527, 9.358], [7.551, 9.725, 11.537], [1.043, 8.726, 6.418], [5.613, 8.143, 9.955], [2.514, 9.02, 5.858], [9.442, 9.755, 8.544], [10.288, 1.952, 9.626], [4.476, 9.098, 7.762], [4.023, 8.121, 14.008], [7.927, 3.803, 6.796], [2.214, 9.428, 12.586], [8.487, 1.21, 6.993], [8.474, 3.959, 10.529], [0.881, 2.838, 10.402], [0.017, 8.71, 9.168], [9.944, 3.089, 14.357], [3.513, 2.834, 6.202], [3.748, 9.428, 13.145], [8.566, 2.918, 13.471], [0.571, 7.324, 5.757], [4.574, 1.642, 6.575], [4.758, 7.742, 8.596], [1.719, 3.851, 11.336], [9.631, 0.87, 10.674], [9.96, 9.892, 12.694], [6.094, 0.107, 9.743], [0.358, 5.767, 6.196], [9.014, 2.915, 9.406], [0.754, 9.017, 10.567], [5.62, 6.753, 7.658], [9.351, 6.058, 8.722], [2.077, 5.207, 10.508], [9.282, 5.248, 10.085], [4.083, 9.208, 6.181], [4.614, 5.246, 10.035], [0.871, 3.813, 14.234], [9.804, 0.37, 7.415], [9.578, 7.471, 9.43], [4.896, 7.964, 5.457], [0.142, 5.61, 7.817], [4.504, 1.344, 8.18], [8.284, 1.366, 13.003], [1.055, 4.362, 12.728], [0.369, 1.413, 8.12], [4.37, 0.25, 5.757], [5.666, 4.992, 11.218], [9.456, 5.36, 5.461], [0.258, 7.594, 12.963], [3.315, 7.041, 8.762], [0.722, 8.978, 12.183], [8.79, 0.24, 11.931], [8.207, 6.273, 7.608], [3.06, 4.377, 6.516], [7.349, 2.369, 7.204], [3.014, 2.059, 19.223], [9.961, 5.072, 24.487], [6.464, 7.878, 24.542], [4.836, 7.614, 15.801], [1.214, 9.03, 24.112], [9.963, 10.322, 24.488], [8.211, 3.779, 24.116], [3.123, 6.931, 16.74], [1.213, 7.56, 22.721], [1.211, 5.035, 22.529], [2.961, 5.072, 24.483], [3.029, 1.536, 16.869], [9.616, 1.128, 20.75], [2.963, 1.196, 23.013], [6.067, 1.933, 17.161], [8.214, 9.029, 24.116], [6.459, 2.629, 24.543], [6.462, 1.193, 23.018], [1.212, 3.78, 24.111], [8.21, 2.308, 22.73], [6.715, 3.704, 20.289], [2.963, 6.446, 23.013], [8.005, 9.975, 20.433], [4.721, 10.285, 22.53], [1.242, 4.932, 15.403], [2.963, 7.882, 24.538], [4.718, 5.036, 22.531], [4.713, 3.779, 24.113], [4.807, 6.052, 19.067], [9.782, 9.056, 20.476], [1.162, 9.579, 20.304], [8.213, 7.559, 22.727], [10.086, 6.022, 20.921], [1.198, 0.085, 15.413], [8.212, 5.032, 22.533], [3.114, 7.379, 19.171], [5.86, 0.019, 17.553], [1.264, 4.905, 20.337], [4.715, 7.56, 22.725], [9.96, 1.193, 23.016], [3.064, 3.647, 20.542], [8.241, 6.282, 18.861], [7.712, 7.457, 13.047], [6.539, 6.179, 20.866], [8.212, 10.283, 22.533], [6.984, 5.003, 15.747], [6.462, 5.07, 24.49], [4.795, 8.589, 18.628], [1.493, 8.443, 18.729], [4.444, 0.576, 18.832], [1.211, 10.285, 22.529], [8.226, 4.973, 20.514], [9.966, 7.881, 24.539], [4.754, 9.986, 20.51], [4.716, 9.03, 24.114], [1.21, 2.308, 22.722], [4.939, 4.552, 20.378], [10.131, 5.964, 17.421], [6.454, 8.687, 20.652], [8.876, 8.876, 15.146], [6.464, 6.443, 23.017], [4.713, 2.31, 22.724], [9.962, 6.444, 23.015], [6.463, 10.32, 24.492], [2.964, 10.322, 24.482], [7.378, 9.656, 18.476], [2.96, 2.632, 24.537], [5.969, 6.341, 12.027], [6.384, 7.335, 19.034], [3.118, 0.951, 20.911], [9.963, 2.631, 24.54], [8.907, 6.11, 14.96], [5.028, 3.92, 12.254], [8.253, 4.6, 17.213], [3.748, 0.304, 14.114], [2.789, 6.224, 20.865], [4.606, 3.26, 18.575], [6.444, 0.775, 20.899], [1.299, 6.302, 16.675], [6.541, 6.728, 13.185], [9.804, 3.682, 20.15], [4.31, 2.966, 11.58], [8.865, 5.634, 17.805], [1.186, 0.768, 19.141], [2.973, 2.912, 11.738], [10.259, 2.063, 19.303], [6.355, 6.826, 16.922], [5.44, 4.11, 16.521], [5.385, 3.087, 17.423], [5.289, 9.472, 16.02], [2.013, 2.67, 14.475], [3.084, 8.801, 20.691], [7.42, 3.656, 14.302], [9.226, 7.602, 14.115], [2.522, 1.095, 15.262], [1.255, 3.199, 18.847], [0.749, 7.628, 15.78], [6.052, 6.408, 14.423]]}, "structure_after_r2SCAN": {"cell_angstrom": [10.5, 10.5, 30.0], "elements": "Si Si Si O O O O O Si O O O O O O O O O Si O Si O O O Si O O O O O Si O Si O O Si Si O Si Si Si O O O Si O O O Si O O Si O Si Si O O O O O O O O Si O O O Si Si O Si Si Hf O O Hf Hf O Hf O O O O O O Hf O Hf O Hf Hf O O Hf Hf O O O O Hf O O Hf O O O O Hf Hf Hf O Hf O O O O O Hf O O O O O Hf O Hf Hf O Hf O O O Hf O Hf O O O O O Hf O O O O O O O O O Mo B O B B O O Mo O O B O O O O Mo Mo O O O", "tags": "10100011001001011011010010101011010110001111011001101101000110010101100012212221222112122222121212221112112111221111212111212122111122222121112111111111111111111111111111", "positions_angstrom": [[6.214, 9.36, 10.803], [5.356, 6.507, 6.076], [5.588, 1.505, 9.356], [4.18, 5.397, 5.915], [1.628, 4.806, 5.843], [1.114, 8.47, 8.01], [5.141, 9.387, 12.032], [5.04, 2.119, 10.724], [8.049, 5.33, 6.288], [6.78, 2.412, 8.74], [1.999, 4.793, 18.342], [6.089, 2.103, 6.224], [2.906, 4.525, 8.139], [9.595, 0.61, 17.646], [0.042, 10.028, 6.211], [9.202, 3.462, 11.955], [6.97, 4.054, 10.744], [6.75, 5.894, 5.482], [3.283, 5.5, 9.354], [7.768, 9.57, 11.362], [1.043, 8.726, 6.418], [5.694, 8.095, 9.89], [2.514, 9.02, 5.858], [9.442, 9.755, 8.544], [10.377, 1.926, 9.628], [4.476, 9.098, 7.762], [4.236, 7.806, 14.02], [7.927, 3.803, 6.796], [2.441, 9.062, 12.491], [8.487, 1.21, 6.993], [8.534, 3.833, 10.549], [0.918, 2.934, 10.303], [0.017, 8.71, 9.168], [10.177, 2.794, 14.269], [3.513, 2.834, 6.202], [3.957, 9.082, 13.11], [8.851, 2.669, 13.325], [0.571, 7.324, 5.757], [4.574, 1.642, 6.575], [4.758, 7.742, 8.596], [1.824, 3.76, 11.348], [9.901, 0.759, 10.669], [10.149, 9.656, 12.633], [6.137, 0.073, 9.763], [0.358, 5.767, 6.196], [9.027, 2.78, 9.424], [0.881, 8.915, 10.509], [5.62, 6.753, 7.658], [9.351, 6.058, 8.722], [2.302, 5.128, 10.591], [9.139, 5.201, 10.032], [4.083, 9.208, 6.181], [4.796, 5.228, 9.89], [1.077, 3.619, 14.295], [9.804, 0.37, 7.415], [9.594, 7.456, 9.455], [4.896, 7.964, 5.457], [0.142, 5.61, 7.817], [4.504, 1.344, 8.18], [8.495, 1.139, 12.893], [1.267, 4.214, 12.792], [0.369, 1.413, 8.12], [4.37, 0.25, 5.757], [5.695, 4.903, 11.192], [9.456, 5.36, 5.461], [0.419, 7.337, 12.814], [3.315, 7.041, 8.762], [0.909, 8.733, 12.111], [9.017, 0.033, 11.84], [8.207, 6.273, 7.608], [3.06, 4.377, 6.516], [7.349, 2.369, 7.204], [3.41, 0.948, 18.908], [10.334, 3.785, 24.187], [6.837, 6.592, 24.242], [5.121, 7.113, 15.722], [1.588, 7.743, 23.811], [10.336, 9.035, 24.188], [8.585, 2.492, 23.816], [3.419, 6.266, 16.554], [1.586, 6.273, 22.421], [1.584, 3.748, 22.229], [3.335, 3.785, 24.183], [3.276, 0.803, 16.723], [10.11, -0.148, 20.419], [3.336, -0.091, 22.713], [6.622, 1.353, 16.873], [8.588, 7.742, 23.816], [6.833, 1.342, 24.243], [6.835, -0.094, 22.718], [1.585, 2.493, 23.811], [8.583, 1.021, 22.429], [7.028, 2.524, 19.922], [3.337, 5.159, 22.713], [8.449, 8.751, 20.159], [5.094, 8.998, 22.23], [1.318, 4.714, 15.441], [3.337, 6.595, 24.238], [5.091, 3.749, 22.231], [5.086, 2.492, 23.813], [5.114, 4.93, 18.767], [10.244, 7.811, 20.146], [1.542, 8.552, 20.034], [8.586, 6.272, 22.427], [10.433, 4.746, 20.615], [1.269, -0.153, 15.106], [8.585, 3.746, 22.233], [3.448, 6.151, 18.909], [6.587, -0.545, 17.319], [1.629, 3.731, 20.0], [5.088, 6.273, 22.425], [10.334, -0.094, 22.716], [3.438, 2.408, 20.294], [8.496, 5.253, 18.713], [7.869, 7.324, 13.044], [6.825, 4.946, 20.608], [8.585, 8.996, 22.233], [7.275, 4.526, 15.568], [6.835, 3.783, 24.19], [5.06, 7.49, 18.446], [1.794, 7.368, 18.216], [5.029, -0.386, 18.529], [1.584, 8.998, 22.229], [8.542, 3.779, 20.205], [10.339, 6.594, 24.239], [5.132, 8.851, 20.146], [5.09, 7.743, 23.814], [1.584, 1.022, 22.422], [5.262, 3.402, 20.094], [10.267, 5.835, 17.298], [6.853, 7.516, 20.353], [9.12, 8.59, 15.153], [6.837, 5.156, 22.717], [5.086, 1.023, 22.424], [10.335, 5.158, 22.715], [6.836, 9.033, 24.192], [3.337, 9.035, 24.182], [7.884, 8.815, 18.245], [3.334, 1.345, 24.237], [6.135, 6.261, 11.923], [6.64, 6.213, 18.825], [3.442, -0.329, 20.551], [10.336, 1.344, 24.24], [9.11, 5.83, 14.778], [4.804, 3.978, 12.186], [8.799, 4.029, 16.748], [3.915, -0.012, 14.014], [3.232, 4.953, 20.584], [4.896, 2.318, 18.241], [6.831, -0.447, 20.618], [1.471, 6.23, 16.679], [6.746, 6.525, 13.102], [10.024, 2.417, 19.766], [4.284, 2.877, 11.548], [9.221, 5.019, 17.552], [1.603, -0.375, 18.727], [2.96, 2.628, 11.641], [10.627, 0.883, 18.946], [6.687, 6.169, 16.75], [5.824, 3.502, 16.381], [5.78, 2.385, 17.158], [5.816, 8.897, 15.922], [2.253, 2.47, 14.54], [3.315, 7.604, 20.335], [7.588, 3.347, 14.002], [9.449, 7.363, 14.051], [2.662, 0.773, 15.1], [1.607, 2.06, 18.601], [0.971, 7.361, 15.513], [6.294, 6.014, 14.292]]}, "run_times": ["melt and quench of 2 cells with the learned potential PET-MAD, 64 runs (170 atoms): 2,168 to 5,358 s each on 4 vCPUs (AMD EPYC, Intel Xeon).", "r²SCAN relaxation, 128 runs (170 atoms): 112 to 1,341 s each on 16 vCPUs (AMD EPYC, Intel Xeon).", "HSE06 single point, 4 runs (170 atoms): 652 to 922 s each on 16 vCPUs (AMD EPYC, Intel Xeon)."]}